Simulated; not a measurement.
{"formula": "PrBi2O4I", "space_group": "P4/mmm", "property": "elastic stiffness", "method": {"name": "r²SCAN, from the stresses under strains of about 1% with the atoms relaxed, at 0 K", "program": "our DFT code", "known_error": "In our tests of r²SCAN on semiconductors and insulators without moments, the bulk modulus was typically 6% from the measured one (167 crystals), and the shear modulus 4%, mostly too high (57)."}, "notes": ["The constants are the independent ones, in Voigt's notation, with x along a and y in the plane of a and b.", "The first three moduli are a polycrystal's, as Hill's means of Reuss's and Voigt's bounds, and they give the sound speeds and the Debye temperature. The hydrostatic bulk modulus is a single crystal's, in the limit of zero pressure. The minimum conductivity is Cahill's estimate of what vibrations alone would carry in the same solid fully disordered, at high temperature, and isn't the crystal's.", "An elastically stable crystal can still have unstable vibrations.", "With 4f held in the core, any softening from those electrons' order or their response to a strain is left out. In our tests on 19 such crystals of trivalent lanthanides, eight of them elements, the bulk modulus was typically 4% from the measured one.", "The values leave out spin–orbit coupling.", "The remaining notes are on the crystal's structure and ground state.", "Pr is calculated as trivalent, with its 4f electrons held in the core, so their moment and levels are left out. Its PAW file is pslibrary's, regenerated with an added f projector that was set by agreement with VASP.", "Pr's filled 4f level can really lie above the anions' bands, and narrow the gap greatly.", "The gap in r²SCAN is typically 20 to 30% too narrow, by our tests.", "With spin–orbit coupling a gap in r²SCAN is usually too narrow, so it needn't be nearer the real one than the gap without.", "The ground state's values with spin–orbit coupling are our DFT code's without it, plus the changes that VASP finds in r²SCAN, since our DFT code can't add it with our PAW files that hold 4f electrons in the core."], "caution": "The crystal's structure or ground state is in some doubt; see the notes after the results.", "values": {"bulk_modulus_GPa": 67.8, "shear_modulus_GPa": 36.8, "young_modulus_GPa": 93.5, "poisson_ratio": 0.27, "elastically_stable": true, "elastic_constants_GPa": {"C11": 157, "C12": 73.5, "C13": 32.0, "C33": 78.0, "C44": 23.7, "C66": 70.5}, "density_g_per_cm3": 8.0, "hydrostatic_bulk_modulus_GPa": 61.6, "bulk_modulus_bounds_GPa": [61.6, 74.0], "shear_modulus_bounds_GPa": [33.2, 40.5], "universal_anisotropy_index": 1.3, "bulk_over_shear_modulus": 1.84, "young_moduli_along_x_y_z_GPa": [118, 118, 69.1], "linear_compressibilities_along_x_y_z_per_TPa": [2.89, 2.89, 10.4], "longitudinal_sound_speed_km_per_s": 3.82, "transverse_sound_speed_km_per_s": 2.15, "mean_sound_speed_km_per_s": 2.39, "debye_temperature_K": 264, "minimum_lattice_thermal_conductivity_W_per_m_K": 0.62}, "structure": {"cell": {"a": 3.993, "c": 9.766}, "sites": [["Pr", "1a", 0, 0, 0], ["Bi", "2h", 0.5, 0.5, 0.2598], ["O", "4i", 0, 0.5, 0.1519], ["I", "1b", 0, 0, 0.5]], "relaxed_in": "r²SCAN", "starting_structure": "a measured one from the Crystallography Open Database"}, "ground_state": {"method": "r²SCAN", "program": "our DFT code", "energy_above_hull_meV_per_atom": 0, "magnetic_order_without_4f_moments": "none"}, "notes_on_the_results": {"notes": ["The remaining notes are on the crystal's structure and ground state.", "The ground state's band edges weren't searched for again with spin–orbit coupling, so its gap with that may be too wide."]}, "run_times": {"this_property": ["Our DFT code, r²SCAN relaxation in a fixed cell for the elastic constants, 2 runs (8 atoms, 128 k-points, 5 steps): 11 s each on 16 vCPUs (AMD EPYC).", "Our DFT code, r²SCAN relaxation in a fixed cell for the elastic constants, 3 runs (8 atoms, 128 k-points): from 14 s (3 steps) to 22 s (4 steps) on 4 vCPUs (AMD EPYC), summing to 57 s.", "Together these used 9.7 vCPU-minutes."]}}